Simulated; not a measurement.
{"defect": "a vacancy of O", "passivant": "2 F", "place": "2.4 Å into the bixbyite In₂O₃ from interface 1, bixbyite In₂O₃(001) under amorphous Al₂O₃", "stack": "amorphous Al₂O₃ on bixbyite In₂O₃(001)", "series": ["the passivants of one O vacancy (at O100, a vacancy of O) in a stack of amorphous Al₂O₃ on bixbyite In₂O₃(001), by the passivant", "2 F at the O vacancy of bixbyite In₂O₃ in a stack of amorphous Al₂O₃ on bixbyite In₂O₃(001), by its depth at interface 1, bixbyite In₂O₃(001) under amorphous Al₂O₃"], "model": "The clean cell has 230 atoms and is 10.2 × 10.2 Å in the plane. It repeats 15 Å of bixbyite In₂O₃ and 12 Å of amorphous Al₂O₃, with no vacuum. The periodic stack has 15 Å of bixbyite In₂O₃(001), at its own lattice, and 12 Å of amorphous Al₂O₃, with two abrupt interfaces and no hydrogen. The glass was melted and quenched between the crystal's faces, with springs to keep the crystal whole, on the learned potential NEP89, and then annealed on the learned potential PET-MAD, while a restraint kept the layers from polarising along the normal. This one was chosen from 8 that r²SCAN relaxed, by their energies, gaps, built-in fields and odd coordinations. r²SCAN aged it by keeping whichever of 140 local disturbances lowered it, and relaxed its atoms and its period. It is one model of many possible local structures. The disorder of so small a cell leaves a built-in field of about 0.5 V/nm in the film, in HSE06, which shifts its levels with depth.", "method": "Plane-wave PAW DFT in our DFT code, with waves that fade out about a cutoff of 510 eV and end at 561, the one k-point (¼, ¼, ¼) and 0.01 eV of Gaussian smearing. The meta-GGA r²SCAN and the screened hybrid HSE06 each relaxed all the atoms, at a fixed lattice. The learned potential PET-MAD, which knows no charge, relaxed 46 starts of the bare defect and 56 with the passivant, and proposed their forms. Rough neutral single points, and then the relaxed states' orbitals, suggested which charges could be stable with the Fermi level between about -0.2 and 4.2 eV on HSE06's scale below. No charge past ±4 was tried, nor past ±2 in a cell that differs from the clean one only by an O atom or an added H. r²SCAN relaxed the likeliest forms, and any that were built by rule, with the charge +2, +1, 0 or −1 when bare and +2, +1 or 0 with the passivant. In each charge that the bare defect or the passivated one held, it also relaxed any new form among the lowest two that another learned potential found from those forms and 32 or more distortions. For the bare and the passivated defect that search had two rounds, whose starts and forms are counted together, repeats included. The second had more and other distortions, and handed up to twice as many forms to r²SCAN. HSE06 relaxed the lowest of them, and further starts. Each charge's lowest state was then solved again with a free spin and a search for lower electronic states. A charge counts only if it stays at the defect, and its periodic images are removed by this study's own solution of Komsa and Pasquarello's model for layered dielectrics. The single points are only of the charges that HSE06 holds. So small a cell can't show a shallow level. A layer's band edges are calculated apart, in the same functional on a k-mesh, and lined up by the potential at its inner atoms. They are the bulk material's, and lack a thin layer's confinement, though a monolayer's are those of the lone sheet. A crystal's have r²SCAN's shift from spin–orbit coupling, which nothing else has, and a glass's lie in the tails of its bands. No energy has vibrations or temperature.", "known_errors": "Against 10 measured activation energies of H₂'s reaction with dangling bonds and of the H's loss, with zero-point terms, HSE06 was 0.35 eV off on average (16% of their size). That missed our marks, but beat predicting no change between like cases. The others' mean misses were: HISS 0.36 eV (17%), r²SCAN 0.39 eV (18%). At the Si and Ge of a channel, its barriers counted from H₂ in the gas were on average 0.33 eV too low (21%), and its energies to free an H atom 0.48 eV too high (18%). Some of the measured barriers count from H₂ dissolved in the oxide, which could move that first error by 0.1 eV (6%) either way. Those are all in Si, SiGe, SiC or SiO₂, and no other material's, passivant's or step's energy was checked. r²SCAN's anharmonic X–H stretches were on average 2.6% from 12 measured ones, some of them on free surfaces. That failed our check, as it did no better between like cases than predicting no change. Against 10 measured levels of dangling bonds at Si and SiC under SiO₂, HSE06 was 0.58 eV off on average (28% of the gap). That failed our check, as it did no better between like cases than predicting no change. On Si its +1/0 levels were on average 0.31 eV too low (28%), and its 0/−1 levels 0.13 eV too high (12%). On SiC those of a C adatom over a second-layer C, which may not be the measured centre, were 2.01 eV too high (62%). Against 46 measured levels of main-group defects in bulk crystals, placed in the middle of such stacks' channels, HSE06 gave a value for 43, and was 0.13 eV off on average (7% of the gap). That missed our marks, but beat predicting no change between like cases. Against 24 measured levels of transition metals placed likewise, HSE06 was 0.18 eV off on average (13% of the gap). That passed our check. Against 9 measured levels in insulators, which are less surely assigned, HSE06 gave a value for 7, and was 0.54 eV off on average (8% of the insulator's calculated gap), mostly too low. That missed our marks, but beat predicting no change between like cases. Against 36 measured valence offsets at insulators, HSE06 was 0.73 eV off on average (36% of their size), mostly too low. That missed our marks, but beat predicting no change between like cases. HSE06's isotropic hyperfine couplings were a median of 22% from 9 measured ones. That missed our marks, but beat predicting no change between like cases. A 4×4 k-mesh moved r²SCAN's formation energies of seven defects by up to 0.03 eV (about 1%) in a stack on Si that is 12 Å wide, and a Si vacancy's by 0.18 eV (about 5%) in one of 11 Å. The search for forms had one round unless the method says two, and it can miss a lower one, above all in a glass. After one round, a harder search put some charge over 0.1 eV lower in r²SCAN in 18 of 70 random defects, by 0.55 eV on average (19% of those formation energies) and up to 1.3. After two, a third round did so in 8 of 50 others, by 0.47 eV on average (23% of those formation energies) and up to 1.0. A state with fewer than two unpaired electrons had our DFT code's light search for lower electronic states, and its standard one lowered none of 180 such states. In 139 defects, VASP's r²SCAN levels on the same structures differed by 0.02 eV on average (0.8% of the first layer's HSE06 gap). In 73 cases drawn at random, a wider search from another seed found a passivated form over 0.1 eV lower in r²SCAN for 21, by up to 3.44 eV (74% of its binding energy). In 69 cases, VASP's r²SCAN binding energy on the same structures differed by 0.03 eV on average (0.5%).", "notes": ["The lone interstitial: In HSE06's charge −1 it brings the new bonds In24–F231, In27–F231, In32–F231, Al127–O194, Al133–O230 and Al139–O204. Charge +1 is lower in part of the gap, with holes in a new bond between two of the stack's anions beside the F.", "Bare: At a level outside the gap of bixbyite In₂O₃, one of the two charges would in time give its carrier to those bands. It stays at the defect here, since this thin cell's gap is wider or its own atoms hold it.", "With the passivant: In charge 0 the atoms ended in different forms in HSE06 and r²SCAN, so part of their difference is one of structure.", "With the passivant: Other charges were tried only in r²SCAN, which gave none that HSE06 took up. This cell can't show a shallow level."], "conventions": "Edges, levels and orbitals count from each functional's own valence edge of bixbyite In₂O₃, where that layer comes nearest to the bare defect, though a lone interstitial inside that layer counts from the edge at its own place. A built-in field makes that edge vary with depth, which moves any energy that changes the charge. A binding energy is what it takes to remove the passivant, and a reaction energy is negative where passivation gives energy off. An energy at an edge or at mid-gap has the Fermi level there in bixbyite In₂O₃, and each defect in its lowest held charge. Atoms keep their numbers in the clean stack, added ones follow those, and z runs across the layers. Each near atom is at its periodic image nearest the defect, so a bond may cross the cell's edge. An IAO charge is an atom's charge in our DFT code's intrinsic atomic orbitals.", "band_edges_eV": {"HSE06": {"bixbyite In₂O₃": {"valence": 0.0, "conduction": 2.6}, "amorphous Al₂O₃": {"valence": -0.15, "conduction": 5.29}}, "HISS": {"bixbyite In₂O₃": {"valence": 0.0, "conduction": 3.55}, "amorphous Al₂O₃": {"valence": -0.23, "conduction": 6.28}}, "TASK": {"bixbyite In₂O₃": {"valence": 0.0, "conduction": 2.67}, "amorphous Al₂O₃": {"valence": -0.11, "conduction": 6.01}}, "r²SCAN": {"bixbyite In₂O₃": {"valence": 0.0, "conduction": 1.67}, "amorphous Al₂O₃": {"valence": -0.03, "conduction": 4.34}}, "G₀W₀ from HSE06, in the bulk crystal, on HSE06's scale, with no like correction to the defect's levels": {"known_error": "G₀W₀'s edges aren't shown to be better than the hybrids'. It has no vertex terms or vibrations, its gap of Si is 1.41 eV, or 26% over the 1.12 measured at room temperature, and a start from r²SCAN made seven crystals' gaps 6 to 15% narrower.", "bixbyite In₂O₃": {"valence": -0.86, "conduction": 2.54}}}, "binding_energy_eV": {"against 2 free F atoms": {"with both in charge 0": {"HSE06": 9.13, "HISS": 9.64, "r²SCAN": 9.78}, "at the valence edge": {"HSE06": 3.58, "HISS": 2.74, "r²SCAN": 5.85}, "at mid-gap": {"HSE06": 6.19, "HISS": 6.29, "r²SCAN": 7.51}, "at the conduction edge": {"HSE06": 8.79, "HISS": 9.64, "r²SCAN": 9.18}}, "against 2 separate atoms of interstitial F, as found at one place 7.2 Å into the bixbyite In₂O₃": {"at the valence edge, with that as the fluoride ion": {"HSE06": 3.94, "r²SCAN": 3.88}, "at mid-gap, with that as the fluoride ion": {"HSE06": 3.94, "r²SCAN": 3.88}, "at the conduction edge, with that as the fluoride ion": {"HSE06": 3.94, "r²SCAN": 3.88}, "at the valence edge, with that in its lowest charge, which in HSE06 is +1": {"HSE06": -1.79, "r²SCAN": 1.64}, "at mid-gap, with that in its lowest charge, which in HSE06 is +1": {"HSE06": 3.41, "r²SCAN": 3.88}}}, "reaction_energy_at_mid-gap_eV": {"exchanging atoms with F₂ molecules": {"HSE06": -4.63, "HISS": -4.99, "r²SCAN": -5.8}, "from 2 HF, giving off H₂": {"HSE06": 1.18, "HISS": 1.09, "r²SCAN": -0.17}}, "effect on the gap of bixbyite In₂O₃": {"bare, it has the charge +2 across the gap, as a fixed charge or an ionised donor; with the passivant, it is neutral across the gap": ["HSE06", "r²SCAN"], "bare, it has a deep level in the gap; with the passivant, it is neutral across the gap": ["HISS"]}, "lowest_held_charges_as_the_Fermi_level_rises_through_that_gap": {"bare": {"HSE06": ["+2"], "HISS": ["+2", "0"], "TASK": ["+2", "0"], "r²SCAN": ["+2"]}, "passivated": {"HSE06": ["0"], "HISS": ["0"], "r²SCAN": ["0"]}}, "charge_transition_levels_eV": {"bare": {"+2/+1, which are never the lowest together in HSE06": {"HSE06": 2.86, "HISS": 3.53, "TASK": 2.44, "r²SCAN": 2.06}, "+2/0": {"HSE06": 2.77, "HISS": 3.45, "TASK": 2.07, "r²SCAN": 1.97}, "+1/0, which are never the lowest together in HSE06": {"HSE06": 2.68, "HISS": 3.36, "TASK": 1.7, "r²SCAN": 1.87}}, "passivated": "No deep level was found."}, "agreement_of_the_functionals": {"spread_of_the_binding_energy_at_mid-gap": "1.32 eV, or 21% of HSE06's binding energy", "all_give_the_reaction_with_the_elements_one_sign": true, "all_give_one_effect_on_the_gap": false}, "bare_at_mid-gap_in_HSE06": [{"charge": "+2", "net_spin_moment_mu_B": 0, "atoms": [{"atom": "In48", "bonds_angstrom": {"O206": 2.062, "O97": 2.09, "O172": 2.12, "O114": 2.183, "O193": 2.185}, "iao_charge": 1.26, "iao_charge_in_the_clean_stack": 1.26}, {"atom": "In39", "bonds_angstrom": {"O70": 2.075, "O66": 2.109, "O102": 2.129, "O83": 2.14, "O87": 2.171}, "iao_charge": 1.22, "iao_charge_in_the_clean_stack": 1.23}, {"atom": "In40", "bonds_angstrom": {"O81": 2.09, "O72": 2.102, "O101": 2.126, "O85": 2.131, "O66": 2.184}, "iao_charge": 1.22, "iao_charge_in_the_clean_stack": 1.22}, {"atom": "In46", "bonds_angstrom": {"O205": 2.034, "O206": 2.051, "O87": 2.138, "O101": 2.187, "O117": 2.199}, "iao_charge": 1.25, "iao_charge_in_the_clean_stack": 1.25}, {"atom": "O117", "bonds_angstrom": {"Al156": 1.767, "In46": 2.199, "In42": 2.221}, "bond_angles_degrees": [96.6, 110.2, 152.6], "iao_charge": -0.87, "iao_charge_in_the_clean_stack": -0.89}, {"atom": "Al121", "bonds_angstrom": {"O194": 1.743, "O119": 1.765, "O180": 1.775, "O188": 1.827}, "bond_angles_degrees": [89.5, 98.5, 101.3, 102.3, 127.5, 142.6], "iao_charge": 1.33, "iao_charge_in_the_clean_stack": 1.29}, {"atom": "Al156", "bonds_angstrom": {"O117": 1.767, "O171": 1.78, "O199": 1.781, "O180": 1.784}, "bond_angles_degrees": [91.1, 102.9, 103.2, 105.9, 110.1, 141.0], "iao_charge": 1.34, "iao_charge_in_the_clean_stack": 1.31}, {"atom": "O206", "bonds_angstrom": {"Al143": 1.851, "In46": 2.051, "In48": 2.062}, "bond_angles_degrees": [104.0, 125.9, 129.9], "iao_charge": -0.84, "iao_charge_in_the_clean_stack": -0.82}], "distances_across_the_defect_angstrom": {"In48–In46": 3.66, "In39–In46": 3.67, "In39–In40": 3.69, "In40–In46": 3.76, "In48–In40": 4.22, "In48–In39": 4.3}, "new_bonds_angstrom": {"In46–O117": 2.2}, "broken_bonds_angstrom": {"O117–Al121": 2.69, "Al156–O206": 3.23}, "largest_move_of_a_host_atom_angstrom": {"within 5 Å": 0.83, "beyond": 0.34}, "included_correction_for_periodic_images_eV": 0.14}], "passivated_in_HSE06": [{"charge": "0", "net_spin_moment_mu_B": 0, "atoms": [{"atom": "F231", "bonds_angstrom": {"In48": 2.218, "In39": 2.23, "In40": 2.299}, "bond_angles_degrees": [101.4, 127.0, 131.1], "iao_charge": -0.51}, {"atom": "F232", "bonds_angstrom": {"Al160": 1.94}, "iao_charge": -0.53}, {"atom": "In48", "bonds_angstrom": {"O172": 2.058, "O114": 2.122, "O206": 2.162, "O97": 2.164, "F231": 2.218, "O193": 2.302}, "iao_charge": 1.3, "iao_charge_in_the_clean_stack": 1.26}, {"atom": "In39", "bonds_angstrom": {"O102": 2.117, "O70": 2.134, "O66": 2.142, "O83": 2.17, "O87": 2.219, "F231": 2.23}, "iao_charge": 1.25, "iao_charge_in_the_clean_stack": 1.23}, {"atom": "In40", "bonds_angstrom": {"O81": 2.115, "O85": 2.138, "O101": 2.144, "O72": 2.161, "O66": 2.236, "F231": 2.299}, "iao_charge": 1.24, "iao_charge_in_the_clean_stack": 1.22}, {"atom": "In46", "bonds_angstrom": {"O206": 2.056, "O205": 2.058, "O87": 2.121, "O101": 2.145}, "bond_angles_degrees": [88.4, 95.7, 98.8, 105.2, 126.5, 126.6], "iao_charge": 1.28, "iao_charge_in_the_clean_stack": 1.25}, {"atom": "In47", "bonds_angstrom": {"O205": 2.062, "O99": 2.086, "O98": 2.101, "O118": 2.143, "O216": 2.281}, "iao_charge": 1.27, "iao_charge_in_the_clean_stack": 1.26}, {"atom": "O219", "bonds_angstrom": {"Al160": 1.816, "Al130": 1.921, "In43": 2.158}, "bond_angles_degrees": [99.5, 107.9, 151.2], "iao_charge": -0.87, "iao_charge_in_the_clean_stack": -0.87}], "distances_across_the_defect_angstrom": {"In39–In40": 3.51, "In39–In46": 3.66, "In48–In46": 3.66, "In40–In46": 3.66, "In48–In40": 4.04, "In48–In39": 4.05}, "new_bonds_angstrom": {"In39–F231": 2.23, "In40–F231": 2.3, "In48–F231": 2.22, "Al130–O219": 1.92, "Al160–F232": 1.94}, "broken_bonds_angstrom": {"In47–O219": 2.85, "Al156–O206": 2.89}, "largest_move_of_a_host_atom_angstrom": {"within 5 Å": 0.85, "beyond": 0.25}, "included_correction_for_periodic_images_eV": -0.01, "near_atoms_angstrom": {"In46": [-1.05, -0.35, 0.65], "O87": [-0.03, -1.4, -0.89], "F231": [0.55, 1.45, -0.78], "O206": [-0.29, 1.17, 1.81], "In39": [1.4, -0.17, -2.06], "O101": [-2.27, 0.83, -0.66], "O117": [1.25, -1.56, 2.13], "In48": [1.32, 2.41, 1.06], "O102": [2.7, -1.02, -0.62], "In42": [1.43, -2.63, 0.19], "In40": [-1.26, 2.12, -2.04], "F232": [-0.98, -2.7, 1.41], "O205": [-2.77, -0.95, 1.61], "O66": [0.02, 0.83, -3.36], "O172": [2.94, 1.28, 1.62], "O114": [-0.16, 3.75, 1.78], "O83": [2.79, 1.21, -2.97], "O171": [-1.14, -1.52, 3.82], "O97": [2.35, 3.56, -0.46], "O103": [0.06, -4.25, -0.6], "O85": [-2.28, 3.63, -0.93], "O70": [2.37, -1.55, -3.37], "O72": [-2.74, 1.28, -3.38], "In47": [-3.74, -2.57, 0.79], "O81": [-0.03, 3.59, -2.93], "O98": [-2.7, -3.78, -0.58], "Al160": [-1.27, -3.27, 3.24], "O99": [-4.71, -1.51, -0.72], "O193": [2.17, 3.46, 2.92], "O119": [0.34, -4.07, 3.14], "In43": [-1.42, 5.01, 0.63], "O216": [4.66, -1.73, 1.97], "O219": [-2.38, -4.46, 2.44], "Al130": [-3.86, 4.48, 2.49], "O118": [-4.76, -4.21, 1.72]}}], "higher_forms_with_the_passivant": {"charge 0": {"HSE06": [{"eV_higher": 0.05, "net_spin_moment_mu_B": 0, "new_bonds_angstrom": {"In39–F231": 2.1, "In40–F232": 2.19, "In43–F232": 2.39, "In46–F231": 2.32, "In48–F231": 2.21, "In48–F232": 2.17, "Al133–O230": 2.1, "Al139–O204": 2.03}, "broken_bonds_angstrom": {"Al128–O204": 2.73, "Al133–O196": 2.93, "Al156–O206": 2.82}}], "r²SCAN": [{"eV_higher": 0.45, "net_spin_moment_mu_B": 0, "new_bonds_angstrom": {"In34–F231": 2.29, "In39–F231": 2.31, "In40–F232": 2.21, "In46–F232": 2.4, "In48–F231": 2.35, "In48–F232": 2.2, "Al133–O230": 2.14, "Al139–O204": 2.01}, "broken_bonds_angstrom": {"In34–O97": 2.75, "Al128–O204": 2.78, "Al133–O196": 2.94}}, {"eV_higher": 0.49, "net_spin_moment_mu_B": 0, "new_bonds_angstrom": {"In34–F232": 2.32, "In39–F232": 2.27, "In40–F231": 2.2, "In46–F231": 2.39, "In48–F231": 2.2, "In48–F232": 2.31}}]}}, "charges_tried_and_not_held_with_the_passivant": {"r²SCAN": {"+2": "a hole lay in the stack's own filled states, wholly or in part", "+1": "the charge or a change of bonds went elsewhere in the stack"}}, "run_times": ["r²SCAN relaxation in our DFT code, 65 runs (229 to 231 atoms): 57 to 687 s each on 16 vCPUs (AMD EPYC, Intel Xeon, Intel Xeon 6975P-C).", "search of the defect's forms with the learned potential PET-MAD, 6 runs (229 to 231 atoms): 118 to 544 s each on 16 vCPUs (AMD EPYC, Intel Xeon).", "r²SCAN single point with a search for lower states in our DFT code, 8 runs (229 to 231 atoms): 100 to 283 s each on 16 vCPUs (AMD EPYC, Intel Xeon).", "r²SCAN rough single points on the proposed forms in our DFT code, 11 runs (229 to 231 atoms): 21 to 239 s each on 16 vCPUs (AMD EPYC, Intel Xeon).", "relaxations with a learned potential, and not DFT, 14 runs (229 to 231 atoms): 8 to 17 s each on one shared H100.", "HSE06 relaxation in our DFT code, 6 runs (229 to 230 atoms): 186 to 1,480 s each on 16 vCPUs (AMD EPYC, Intel Xeon 6975P-C, Intel Xeon Platinum 8488C).", "HSE06 single point with a search for lower states in our DFT code, 5 runs (229 to 231 atoms): 371 to 1,385 s each on 32 vCPUs (AMD EPYC, AMD EPYC 9755, Intel Xeon).", "HISS single point with a search for lower states in our DFT code, 5 runs (229 to 231 atoms): 462 to 991 s each on 32 vCPUs (AMD EPYC, AMD EPYC 9755, Intel Xeon).", "TASK single point with a search for lower states in our DFT code, 4 runs (229 to 230 atoms): 94 to 380 s each on 16 vCPUs (AMD EPYC, Intel Xeon).", "HSE06 relaxation in our DFT code, 6 runs (231 atoms): 12 to 24 s each on one H200.", "HSE06 single point with a search for lower states in our DFT code, 3 runs (231 atoms): 27 to 40 s each on one H200."]}